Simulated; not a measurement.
{"formula": "Sb2(SO4)3", "space_group": "P2_1/c", "property": "point defect", "of": {"defect": "Mg on Sb's site", "site": ["Sb", "4e", 0.3487, 0.0552, 0.7793]}, "method": {"name": "r²SCAN supercell at one k-point, searched from several starting structures in PBEsol, corrected for its size, and set against HSE06's band edges", "program": "VASP 6.6.1, with our DFT code for the band edges and the permittivity, and pydefect 0.10.1 for the correction", "known_error": "Twenty-four acceptors' levels were 0.26 eV from measured ones on average, and mostly too deep, and localised holes were up to 0.8 eV too deep; formation energies were 0.5 eV off for Schottky and Frenkel pairs, nearly all in halides, and a like calculation of neutral oxygen vacancies was 0.8 eV off."}, "notes": ["The remaining notes are on the crystal's structure and ground state.", "The gap in r²SCAN is typically 20 to 30% too narrow, by our tests.", "With spin–orbit coupling a gap in r²SCAN is usually too narrow, so it needn't be nearer the real one than the gap without."], "caution": "Some of these results are doubtful; see the notes after them.", "structure": {"cell": {"a": 13.169, "b": 4.822, "c": 17.804, "beta": 126.43}, "sites": [["Sb", "4e", 0.1223, 0.1969, 0.4429], ["Sb", "4e", 0.3487, 0.0552, 0.7793], ["S", "4e", 0.1625, 0.6297, 0.6091], ["S", "4e", 0.1779, 0.6759, 0.3306], ["S", "4e", 0.4419, 0.0574, 0.6123], ["O", "4e", 0.0524, 0.5058, 0.5981], ["O", "4e", 0.0948, 0.5537, 0.2387], ["O", "4e", 0.1551, 0.5606, 0.3989], ["O", "4e", 0.1361, 0.5912, 0.0705], ["O", "4e", 0.1702, 0.5248, 0.8338], ["O", "4e", 0.2072, 0.057, 0.0666], ["O", "4e", 0.2712, 0.641, 0.7112], ["O", "4e", 0.3128, 0.5882, 0.3714], ["O", "4e", 0.3184, 0.0663, 0.5193], ["O", "4e", 0.4339, 0.5474, 0.1851], ["O", "4e", 0.4701, 0.1115, 0.3938], ["O", "4e", 0.4849, 0.1422, 0.1313]], "relaxed_in": "r²SCAN", "starting_structure": "a calculated one from the Open Quantum Materials Database"}, "values": {"host_band_gap_eV": 5.58, "stable_charges": [0, -1], "further_charges_may_be_stable": true, "transition_levels": [{"charges": "0/-1", "above_valence_band_eV": 1.51, "below_conduction_band_eV": 4.07, "kind": "hole localised at the defect"}], "formation_energy_with_fermi_level_at_valence_band_top_eV": {"0": 1.24, "-1": 2.75}, "formation_energy_with_fermi_level_in_mid_gap_eV": -0.04, "growth_for_these_energies": {"favours_the_defect": "most", "chemical_potentials_from_elements_at_0_K_eV": {"Mg": -6.45, "Sb": -2.33}, "in_equilibrium_with": ["O₂ gas at 1000 K and 1 bar", "solid MgS₂O₇ from the Materials Project", "solid MgSO₄ from the Materials Project"]}, "unpaired_electrons": {"0": 1, "-1": 0}, "capture_of_a_carrier": {"charge_before": 0, "captures": "electron", "zero_phonon_line_eV": 4.06, "relaxation_energy_eV": 1.66, "mean_phonon_energy_meV": 72, "huang_rhys_factor": null, "classical_barrier_to_nonradiative_capture_eV": 0.87, "emission_peak_if_radiative_eV": 2.4, "emission_width_at_300_K_eV": 0.87}}, "ground_state": {"method": "r²SCAN", "program": "our DFT code", "energy_above_hull_meV_per_atom": 0, "magnetic_order": "none"}, "notes_on_the_results": {"notes": ["Charges from +1 to −1 were calculated, in a supercell of 136 atoms whose images lie 9.6 Å apart. There, at one mean-value k-point, away from Γ, VASP relaxed ten defect structures with PBEsol, and then, with r²SCAN, the best at each charge that the defect held. A relaxation stops, often at its first step in the second functional, once it is predicted to gain under 4 meV more in the first or 8 meV in the second, and that gain is counted. One that runs out of steps may have up to 50 meV left. The size correction (after Kumagai and Oba) uses a static permittivity of 17 to 26 by axis. Of two sites it is on the one that is lowest at a charge of −1, by 0.04 eV in PBEsol. Its other charges were started only there, and on another site its levels may differ.", "Aligned by the mean electrostatic potential, HSE06's valence-band top lies 0.58 eV below r²SCAN's, and its conduction-band bottom 0.33 eV above r²SCAN's, whose gap is 4.67 eV with the supercell's settings. These values leave out spin–orbit coupling, which narrows the ground state's gap by 0.11 eV. Unless it is said below, a deep level stays put while those edges move, so its depth changes by that edge's shift.", "At the level (0/−1) the hole is localised on a pair of O that were 2.42 Å apart. Its energy is taken from the orbital that it empties, in the distorted cell with that orbital filled, since r²SCAN would spread it out, and moves with the valence-band top from r²SCAN to HSE06. It isn't known whether the defect can turn positive, since no starting structure put a second hole into the first one's distortion.", "At a charge of −1, it has 5 O at 1.95 to 2.12 Å, where Sb had 4 O at 2.02 to 2.33 Å, and lies 0.3 Å off the site. At a charge of 0 the defect has the localised hole. It is shared by two O, which close from 2.42 to 2.25 Å and hold 51% and 40% of its orbital. Three other bonds of 2.34 to 2.53 Å, each between one O and one Sb, shorten by between 0.17 and 0.26 Å.", "At a charge of 0 the defect can capture an electron from the conduction-band bottom, which frees 4.06 eV. The atoms then move, by 6.8 amu^½ Å in mass-weighted distance, and give 1.66 eV to phonons, so the emission peaks at 2.40 eV. Of that relaxation, 0.39 eV is the correction for the cell's size, mostly for the ions' polarisation beyond it. The motion and its forces are only those within the cell. By the forces that set off that motion, the phonons' mean energy is 72 meV, and so the Huang–Rhys factor is 23. That makes the band 0.81 eV wide at half its height in the cold, and 0.87 eV at 300 K. The two states' parabolas cross 0.87 eV up, which is the classical barrier to capture without light. Any error in HSE06's gap passes into these energies. Stiff modes rule the phonons' mean energy, and far softer ones the atoms' motion, so that Huang–Rhys factor can't be trusted. The electron is taken from its band's edge, though by this method it first traps itself in this crystal, by 1.62 eV, which would lower the zero-phonon line by as much. In our tests in GaN, this method's emission peaks were 0.15 to 0.9 eV too low.", "By this method a hole also traps itself in the perfect crystal, by 1.09 eV, so no more than the rest of its depth binds it to the defect.", "With the Fermi level at the valence-band top, the formation energy is 2.77 eV at a charge of +1. By these runs that charge is never stable, and in a larger cell the defect may not keep it.", "O₂ is taken as no richer than at 1000 K and 1 bar, and all else is at 0 K. With the Fermi level less than 2.83 eV below the conduction-band bottom its energy is below zero, so it would form until it had pushed the Fermi level back.", "Only the nearest neighbours are listed, so longer bonds may be left out. HSE06 often makes so wide a gap too narrow, by a few tenths of an eV or, in the widest, by over 2 eV, so levels may lie further from one edge or both than is given, and one just inside the true gap may be missed. The edges' error also passes into the formation energies of charged states, and of those with a shallow or localised carrier.", "The remaining notes are on the crystal's structure and ground state.", "The ground state's band edges weren't searched for again with spin–orbit coupling, so its gap with that may be too wide."]}, "run_times": {"this_property": ["Our DFT code, r²SCAN single point (68 atoms, 12 k-points): 13 s on 16 vCPUs (AMD EPYC).", "Our DFT code, HSE06 single point with band energies (68 atoms, 8 k-points, bands at 1 k-point): 5.2 min on 32 vCPUs (AMD EPYC).", "Our DFT code, r²SCAN single point with band energies (68 atoms, 30 k-points, bands at 4 k-points): 21 s on 16 vCPUs (AMD EPYC).", "Our DFT code, r²SCAN DFPT Γ-point phonons, permittivity and Born charges with their ground state (68 atoms, 12 k-points, further k-points of its own for the field's response): 7.2 min on 16 vCPUs (AMD EPYC).", "pydefect, finite-size charge corrections, 18 runs: 2 to 5 s each on 4 vCPUs, summing to 56 s.", "Its runs, timed or not, include those on the perfect crystal, and any on an element, but not those behind its hull of competing phases."]}}